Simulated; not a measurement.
{"property": "capture of carriers at a defect's level", "host": "4H-SiC", "formula": "SiC", "space_group": "P6_3mc", "defect": "P on a site of C next to Ti on a site of Si", "symbol": "P_C–Ti_Si", "level": "(+1/0)", "lies_on": "the quasi-cubic site of C and the quasi-cubic site of Si", "series": ["Capture at the levels of P_C–Ti_Si in 4H-SiC", "Capture at the (+1/0) level of P_C in 4H-SiC, alone and with a neighbouring defect", "Capture at the (+1/0) level of Ti_Si in 4H-SiC, alone and with a neighbouring defect"], "method": "Every value is calculated by DFT, and not measured, in our plane-wave PAW DFT code. Each is under its method's name: the screened hybrid HSE06; DD-r²SCAN, which is r²SCAN with a share of 1/ε∞ = 0.151 of unscreened exact exchange; the middle-range hybrid HISS; or plain r²SCAN, whose gap is too narrow. The cell has 160 sites, on r²SCAN's lattice, with a shifted 2×2×2 k-mesh and smooth cutoffs centred on 390 eV (HSE06, DD-r²SCAN, HISS and r²SCAN). Each charge's start came from a search of many sites, shapes and spins in r²SCAN and HSE06, on an earlier build. HSE06 relaxed those starts. To find two states that a downhill path joins, one charge's structure is then given the other charge and relaxed. Each method relaxed both states at those spins, and followed each along the line through the minima, with closed shells kept unpolarised. Lower electronic states were searched for at both minima's structures, and not at the other points. The points take a looser SCF tolerance than the default, which moved a test's energy by under 0.2 meV. Where the carrier leaves its orbital on the defect, the difference of the two curves is extended as a straight line. Levels have Kumagai and Oba's correction (Phys. Rev. B 89, 195205), and count from that method's own band edges. The ions beyond the cell are added, as a second vibration that a point charge displaces, to the relaxation energies, Huang–Rhys factors, light, barriers and cross-sections. Cross-sections follow Alkauskas, Yan and Van de Walle (Phys. Rev. B 90, 075202), on each method's anharmonic curves. All take HSE06's electron–phonon coupling with the bands within 26 meV of the edge, uncorrected for the cell's charge, and a point charge's Sommerfeld factor at HSE06's harmonic mean mass. That analysis is by our own code. There is no spin–orbit coupling, dispersion term, vibrational entropy or narrowing of the gap by vibrations.", "lab_check": {"result": "This kind missed most of the marks that were set before it was compared with measurements. Only its levels passed. The figures are HSE06's, mostly for Si, Ge and GaN, and no gate oxide or silicon nitride was checked.", "levels": "Passed in HSE06 and DD-r²SCAN, and missed in the other two. 55 of 57 were found, and missed by 0.13 eV on average (10% of the gap), and by up to 0.67. DD-r²SCAN's missed by 0.13, HISS's by 0.18 and r²SCAN's by 0.28. Differences within a host missed by 0.14 eV, which is 90% of their mean size, though those over 0.2 eV had the right sign in 93% of pairs. The only three in oxides (Ga₂O₃ and ZnO) were all about 0.4 eV too shallow (34 to 71% of their depth). HSE06's gaps of GaN and AlN are 8% too narrow, and the other hybrids' 5 to 16% too wide. Oxides' gaps may be further off.", "relaxation_energies": "Missed. 20 were too large by 0.17 eV on average (53% of the measured mean), as an offset and not a factor, and the other hybrids' were larger still. In GaN about 0.07 eV of that comes from how the measured ones are defined. Changes within a host were good to 28%, and those over 0.1 eV had the right sign in 96% of pairs. Ten phonon energies were 37% too low, largely as they leave out the ions beyond the cell.", "light": "Missed. All 16 energies were too low, by 0.45 eV on average (17%; DD-r²SCAN's missed by 12% and HISS's by 11%) and by up to 1.3 in ZnO, though changes over 0.2 eV within a host all had the right sign. Ten widths in GaN were within 11% on average, but their order was unreliable.", "cross_sections": "Missed badly. 30 of 44 got a value. The 16 that release under three times their relaxation energy were off by a median factor of 10, and by up to 10⁵. The other 14 were off by a median factor of about 6,000, and by up to 10¹⁰ or more, nearly all too low, as were all 7 at attractive centres.", "barriers": "Missed. The cross-sections' own had a value for only 11, which missed by 0.02 eV on average, or as much as their size. Of the 16 classical barriers on the curves, 8 were under 0.1 eV, and the rest were 0.12 to 2.3 eV. So a high barrier or a small cross-section here doesn't show that the real capture is slow."}, "known_error": "A random sample, of 69 levels of 25 defects, was repeated in HSE06 in a cell about twice as large, at one k-point. In gaps over 2 eV the levels moved by 0.3% of the gap on average, the relaxation energies by 1.5% of their mean and the barriers by 5% of theirs. In narrower gaps those were 1.3%, 7% and 27%, the last mostly in a few cases. Cross-sections typically moved under twofold, but at worst by over 10⁵ (in Ge). By the later, fuller set of those repeats, about one in nine distances between the minima, and one in seven Huang–Rhys factors, moved by 10% or more. Searching 26 crossings in all coordinates changed their barriers by about 20% of their mean, and lowered 5 by over 0.1 eV. In a small cell, VASP's HSE06 repeated 172 sums of the two relaxation energies to 0.3% of their mean in the wider gaps, and to 0.5% in the narrower. In one more it ended in another electronic state, and was 55% higher. A barrier that rests on an extended curve is rough. Searching 61 defects again, with three times the random moves, found a lower state at 7 of their 183 stable charges (4%).", "definitions": "Q is the mass-weighted distance along the straight line from the higher charge's minimum (x = 0) to the lower's (x = 1). A charge's relaxation energy is its energy at the other's structure above its own minimum. Its phonon energy is from the cell's curvature along Q about that minimum, and its Huang–Rhys factor counts the phonons in its relaxation. A barrier on the curves is the least classical energy at which the two states meet, with the carrier at its band's edge. Tunnelling or a crossing off the line can make a real activation energy far lower, and a repulsive centre's field adds to it. Marcus's is (released − λ)²/4λ, for the mean relaxation energy λ, where the two are within twofold. A capture is inverted if it releases more than the final charge's relaxation energy. Light's energies are vertical ones, between the level and that band's edge. They're given where they lie in the gap and both charges keep the carrier on the defect, and don't show that it glows. A width is at half height, for a Gaussian. It takes one vibration along the line for all those in the cell, and so is narrower than they would give wherever soft and stiff ones both take part. A cross-section is for direct capture by many phonons alone, into one final structure, and is the coefficient over √(3kT/m), with the density-of-states mass. It leaves out capture through excited or hydrogen-like states, other vibrations, Auger capture and light, so a real one can be far larger. The carrier is taken to be in its band, though many oxides trap holes by themselves. A host's atom between the sites, with an empty site beside it, has sometimes just swung aside by about 1 Å, with its bonds whole. A small v is a vacancy.", "band_gap_eV": {"HSE06": 3.14, "DD-r²SCAN": 3.5, "HISS": 3.68, "r²SCAN": 2.61}, "level_above_valence_band_eV": {"HSE06": 2.34, "DD-r²SCAN": 2.47, "HISS": 2.46, "r²SCAN": 2.04}, "distance_between_the_minima_u½Å": {"HSE06": 0.85, "DD-r²SCAN": 0.84, "HISS": 0.89, "r²SCAN": 0.76}, "longest_move_of_an_atom_Å": {"HSE06": 0.09, "DD-r²SCAN": 0.09, "HISS": 0.09, "r²SCAN": 0.08}, "part_of_each_relaxation_energy_from_ions_beyond_the_cell_eV": 0.09, "states": [{"charge": 1, "net_spin_μB": 0, "structure_in_HSE06": "One P lies on a 4-fold site of C, with 3 Si at 2.16 to 2.17 Å and 1 Ti at 2.39 Å. One Ti lies 0.73 Å from a 4-fold site of Si, with 4 C at 1.97 to 2.30 Å, 1 P at 2.39 Å and 3 Si at 2.64 Å. Those two atoms are 2.39 Å apart.", "relaxation_energy_eV": {"HSE06": 0.38, "DD-r²SCAN": 0.38, "HISS": 0.43, "r²SCAN": 0.33}, "phonon_energy_meV": {"HSE06": 59, "DD-r²SCAN": 60, "HISS": 61, "r²SCAN": 59}, "Huang_Rhys_factor": {"HSE06": 5.7, "DD-r²SCAN": 5.6, "HISS": 6.4, "r²SCAN": 4.8}}, {"charge": 0, "net_spin_μB": 1, "structure_in_HSE06": "One P lies on a 4-fold site of C, with 3 Si at 2.15 to 2.16 Å and 1 Ti at 2.36 Å. One Ti lies 0.66 Å from a 4-fold site of Si, with 4 C at 1.98 to 2.40 Å, 1 P at 2.36 Å and 1 Si at 2.63 Å. Those two atoms are 2.36 Å apart.", "relaxation_energy_eV": {"HSE06": 0.38, "DD-r²SCAN": 0.38, "HISS": 0.44, "r²SCAN": 0.32}, "phonon_energy_meV": {"HSE06": 58, "DD-r²SCAN": 59, "HISS": 60, "r²SCAN": 58}, "Huang_Rhys_factor": {"HSE06": 5.8, "DD-r²SCAN": 5.7, "HISS": 6.6, "r²SCAN": 4.7}}], "electron_capture": {"reaction": "P_C–Ti_Si(+1) + e⁻ → P_C–Ti_Si(0)", "centre": "attractive", "energy_released_eV": {"HSE06": 0.8, "DD-r²SCAN": 1.03, "HISS": 1.22, "r²SCAN": 0.57}, "barrier_rests_on_an_extended_curve_in": "HSE06, DD-r²SCAN, HISS and r²SCAN", "barrier_on_the_curves_eV": {"r²SCAN": 0.06}, "Marcus's_barrier_eV": {"HSE06": 0.12, "DD-r²SCAN": 0.28, "HISS": 0.35, "r²SCAN": 0.05}, "emitted_light_eV": {"HSE06": 0.42, "DD-r²SCAN": 0.65, "HISS": 0.78, "r²SCAN": 0.25}, "its_width_at_0_K_eV": {"DD-r²SCAN": 0.39, "HISS": 0.42}, "absorbed_light_that_frees_the_carrier_eV": {"HSE06": 1.18, "DD-r²SCAN": 1.41, "HISS": 1.65, "r²SCAN": 0.9}, "doubts_on_the_cross_section": "With the coupling at P_C–Ti_Si(+1) instead, HSE06 gives 5.8e-16 cm².", "direct_multiphonon_cross_section_at_300_K_cm²": {"HSE06": 1.1e-14, "DD-r²SCAN": 1.2e-15, "HISS": 4.6e-16, "r²SCAN": 2.8e-14}, "its_range_among_the_hybrids_in_decades": 1.4, "in_HSE06": {"coupling_eV_per_u½Å": 0.076, "coupling_taken_at": "P_C–Ti_Si(0)", "Sommerfeld_factor_at_300_K": 9.5, "coefficient_at_300_K_cm³_per_s": 2.2e-07, "cross_section_cm²": {"150 K": 1.9e-14, "450 K": 1e-14}, "its_activation_energy_near_300_K_eV": -0.01}}, "hole_capture": {"reaction": "P_C–Ti_Si(0) + h⁺ → P_C–Ti_Si(+1)", "centre": "neutral", "energy_released_eV": {"HSE06": 2.34, "DD-r²SCAN": 2.47, "HISS": 2.46, "r²SCAN": 2.04}, "barrier_on_the_curves_eV": {"HSE06": "over 2.5", "DD-r²SCAN": "over 2.5", "HISS": "over 2.5", "r²SCAN": "over 2.5"}, "Marcus's_barrier_eV": {"HSE06": "over 2.5", "DD-r²SCAN": "over 2.5", "HISS": 2.34, "r²SCAN": 2.28}, "emitted_light_eV": {"HSE06": 1.96, "DD-r²SCAN": 2.09, "HISS": 2.03, "r²SCAN": 1.71}, "its_width_at_0_K_eV": {"HSE06": 0.39, "DD-r²SCAN": 0.39, "HISS": 0.41, "r²SCAN": 0.37}, "absorbed_light_that_frees_the_carrier_eV": {"HSE06": 2.72, "DD-r²SCAN": 2.85, "HISS": 2.9, "r²SCAN": 2.35}, "doubts_on_the_cross_section": "In HSE06 the capture releases over three times its relaxation energy, where one vibration gives far too little, and other routes usually take over.", "direct_multiphonon_cross_section_at_300_K_cm²": {"HSE06": "under 1e-24", "DD-r²SCAN": "under 1e-24", "HISS": "under 1e-24", "r²SCAN": "under 1e-24"}, "in_HSE06": {"coupling_eV_per_u½Å": 0.04, "coupling_taken_at": "P_C–Ti_Si(+1)", "Sommerfeld_factor_at_300_K": 1.0}}, "agreement_between_methods": {"the_level_lies": {"in the gap's upper half": "HSE06, DD-r²SCAN, HISS and r²SCAN"}, "the_lower_barrier_on_the_curves_is": {"the electron's": "HSE06, DD-r²SCAN, HISS and r²SCAN"}, "the_electron's_capture_is": {"inverted": "HSE06, DD-r²SCAN, HISS and r²SCAN"}, "the_hole's_capture_is": {"inverted": "HSE06, DD-r²SCAN, HISS and r²SCAN"}, "range_of_λ_among_the_hybrids_as_percent_of_its_mean": 14}, "atoms_in_HSE06": {"orbital_that_takes_the_carrier": "By Löwdin's projections at x = 0.5 and one k-point, which can make like atoms differ, it has 71% on Ti1 (mostly d), and 2% on the half of the atoms that is furthest from the defect.", "bonds_and_near_distances_that_change_most_Å_from_+1_to_0": ["C4–Ti1 2.302 → 2.402", "C1–Ti1 1.970 → 2.048", "C2–Ti1 1.971 → 2.043", "Si4–Ti1 2.638 → 2.686", "Si5–Ti1 2.638 → 2.683", "Si4–C1 1.878 → 1.834"], "columns": "atom | place at x = 0, in Å from the defect's middle | move to x = 1, in Å | moments at x = 0 and 1, in μB | Bader charges likewise", "nearest_atoms": ["P1 | 0.00 0.00 1.20 | 0.01 0.01 0.03 | 0.00 0.03 | -1.90 -1.95", "Ti1 | 0.00 0.00 -1.20 | 0.05 0.03 0.07 | 0.00 0.67 | 1.81 1.64", "C1 | 0.00 -1.97 -1.15 | -0.01 -0.04 -0.03 | 0.00 0.03 | -2.60 -2.73", "C2 | -1.71 0.98 -1.15 | -0.05 0.01 -0.03 | 0.00 0.03 | -2.60 -2.73", "C3 | 1.71 0.99 -1.15 | 0.06 0.03 -0.02 | 0.00 0.00 | -2.60 -2.69", "Si1 | 0.00 1.97 2.09 | 0.00 0.00 0.01 | 0.00 0.01 | 2.79 2.78", "Si2 | 1.71 -0.98 2.09 | 0.00 0.00 0.01 | 0.00 0.01 | 2.79 2.78", "Si3 | -1.71 -0.99 2.09 | 0.00 0.00 0.00 | 0.00 0.00 | 2.78 2.78", "C4 | 0.00 0.00 -3.50 | -0.01 -0.01 -0.03 | 0.00 0.02 | -2.75 -2.81", "Si4 | 0.00 -1.90 -3.03 | 0.00 0.02 0.02 | 0.00 0.03 | 2.83 2.85", "Si5 | -1.65 0.95 -3.03 | 0.01 -0.01 0.01 | 0.00 0.03 | 2.83 2.85"]}, "curves_in_HSE06": {"columns": "x | Q in u½Å | the cell's energy in eV above its own minimum, of P_C–Ti_Si(+1) | of P_C–Ti_Si(0). Brackets mark a point that the curve leaves out, as one charge's electrons are changing their state there or before it, and a dash one that wasn't obtained.", "points": ["-2.90 | -2.46 | 2.597 | –", "-2.13 | -1.81 | 1.402 | –", "-1.41 | -1.20 | 0.604 | –", "-0.69 | -0.59 | 0.143 | (0.704)", "0.00 | 0.00 | 0.000 | 0.292", "0.25 | 0.21 | 0.018 | 0.164", "0.50 | 0.42 | 0.073 | 0.073", "0.75 | 0.64 | 0.164 | 0.018", "1.00 | 0.85 | 0.289 | 0.000", "1.69 | 1.44 | 0.812 | 0.139", "2.44 | 2.07 | 1.654 | 0.595", "3.22 | 2.74 | 2.811 | 1.393", "4.05 | 3.44 | 4.338 | 2.591"]}, "host_crystal": {"primitive_cell_Å": ["3.0779 0.0000 0.0000", "-1.5390 2.6655 0.0000", "0.0000 0.0000 10.0772"], "supercell_matrix": [[0, 4, 0], [2, -1, -1], [-5, -2, 0]], "nearest_image_Å": 12.3, "means_over_directions_in_r²SCAN": {"optical_permittivity": 6.64, "static_permittivity": 10.0, "mean_longitudinal_optical_phonon_meV": 121}, "masses_of_one_band_and_valley_in_HSE06": {"electron": {"density_of_states": 0.35, "harmonic_mean": 0.34}, "hole": {"density_of_states": 1.6, "harmonic_mean": 0.68}}}, "run_times": ["HSE06 relaxation and search for lower electronic states in our DFT code, 3 runs (160 atoms): 22 to 60 s each on one H100.", "HSE06 in our DFT code: both charges' relaxations, the points of both curves, and the searches for lower electronic states (160 atoms): 265 s on one H100.", "HSE06 relaxation of the perfect supercell, and band edges in the primitive cell, in our DFT code (160 atoms): 12 s on one H200.", "HSE06 electron–phonon couplings with the band edges in our DFT code (160 atoms): 118 s on one H100.", "DD-r²SCAN in our DFT code: both charges' relaxations, the points of both curves, and the searches for lower electronic states (160 atoms): 195 s on one H100.", "DD-r²SCAN relaxation of the perfect supercell, and band edges in the primitive cell, in our DFT code (160 atoms): 15 s on one H100.", "HISS in our DFT code: both charges' relaxations, the points of both curves, and the searches for lower electronic states (160 atoms): 343 s on one H100.", "HISS relaxation of the perfect supercell, and band edges in the primitive cell, in our DFT code (160 atoms): 33 s on one H200.", "r²SCAN in our DFT code: both charges' relaxations, the points of both curves, and the searches for lower electronic states (160 atoms): 1,006 s on 32 vCPUs (AMD EPYC 9755).", "r²SCAN relaxation of the perfect supercell, and band edges in the primitive cell, in our DFT code (160 atoms): 17 s on 32 vCPUs (AMD EPYC)."]}